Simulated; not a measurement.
{"formula": "GdMgGa", "space_group": "P-62m", "property": "electric field gradients and quadrupole couplings", "method": {"name": "r²SCAN", "program": "dft", "known_error": "In our tests on 74 crystals, none a known magnet or with a U, 83 quadrupole couplings lay typically 10% from the measured ones, but small ones can be far off, and in four salts with nearly degenerate d orbitals Fe's Mössbauer splittings were mostly 1.6 to 3 times too large."}, "notes": ["The gradients are for atoms at rest. Vzz is the tensor's principal value of largest size. A coupling is the size of eQVzz/h, for the isotope's tabulated quadrupole moment Q (Stone, IAEA, INDC(NDS)-0833, 2021). A site's number counts its element's sites in the structure's order.", "Spin–orbit coupling is left out, which can move the gradients at and beside Gd. In our tests it moved some heavy elements' by next to nothing, and Bi's in Bi₂Se₃ by over half.", "The gradient at Gd is less sure than the known error says: in our tests on three metals, Gd's was 0.4 to 1.6 times the measured one.", "The remaining notes are on the crystal's structure and ground state.", "A non-collinear magnetic order, of which none was calculated, may be lower.", "r²SCAN can choose the wrong magnetic order in a metal."], "caution": "Some of these results are doubtful; see the notes after them.", "structure": {"cell": {"a": 7.325, "c": 4.449}, "sites": [["Gd", "3f", 0.4244, 0, 0], ["Mg", "3g", 0.7569, 0, 0.5], ["Ga", "1a", 0, 0, 0], ["Ga", "2d", "1/3", "2/3", 0.5]], "relaxed_in": "r²SCAN", "starting_structure": "a calculated one from the Materials Project"}, "values": {"sites": {"Gd": {"Vzz_1e21_V_per_m2": 13.0, "asymmetry": 0.92, "isotope": "155Gd", "quadrupole_coupling_size_MHz": 400, "highest_NQR_line_MHz": 226}, "Mg": {"Vzz_1e21_V_per_m2": -0.39, "asymmetry": 0.65, "isotope": "25Mg", "quadrupole_coupling_size_MHz": 1.88, "highest_NQR_line_MHz": 0.528}, "Ga1": {"Vzz_1e21_V_per_m2": -1.53, "asymmetry": 0.38, "Vzz_axis": "along c", "isotope": "69Ga", "quadrupole_coupling_size_MHz": 6.33, "highest_NQR_line_MHz": 3.24}, "Ga2": {"Vzz_1e21_V_per_m2": -4.22, "asymmetry": 0.06, "Vzz_axis": "along c", "isotope": "69Ga", "quadrupole_coupling_size_MHz": 17.4, "highest_NQR_line_MHz": 8.72}}}, "ground_state": {"method": "r²SCAN", "program": "dft", "energy_above_hull_meV_per_atom": 0, "magnetic_order": "antiferromagnetic", "kind_of_order_is_decided_in_this_method": false}, "notes_on_the_results": {"notes": ["By Löwdin's projections, Ga1's p orbital along the axis of Vzz holds 1.23 electrons, and the two across it 1.08 each on average; Ga2's p orbital along the axis of Vzz holds 1.00 electrons, and the two across it 1.02 each on average. These counts move charge from anions to cations, so they compare only between sites with like neighbours, and to about 0.03 electron. In our tests an imbalance of under 0.2 electron followed the gradient poorly.", "At Gd and Mg, a coarser mesh of k-points may change the gradient by up to a quarter, or by 0.04 × 10²¹ V/m² where it is small.", "The gradients are those of the magnetic state, whose order, uneven filling of the orbitals or slight distortion can give a site a gradient or an asymmetry that the structure's symmetry forbids. Where it makes a site's atoms differ, the largest is given. Vzz runs from −0.39 to −0.35 at Mg. An NQR line leaves out the hyperfine field of that order, which would split it.", "Where the asymmetry is near 1, Vzz's sign and axis say little.", "The remaining notes are on the crystal's structure and ground state.", "The magnetic order is undecided, since the lowest states are too close to rank with confidence.", "In its magnetic order, a distortion shifts atoms by up to 0.01 Å, which is averaged out in the structure that is given."]}, "run_times": {"this_property": ["r²SCAN single point with electric field gradients, 2 runs (18 atoms, spin-polarised): 2.8 min (210 k-points) and 4.3 min (480 k-points) on 16 vCPUs (AMD EPYC).", "r²SCAN single point (18 atoms, 264 k-points, spin-polarised): 3.5 min on 16 vCPUs (AMD EPYC).", "Together these used 2.8 vCPU-hours."]}}